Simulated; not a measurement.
{"formula": "ZrNi2Zn20", "space_group": "Fd-3m", "property": "relaxed structure and formation energy", "method": {"name": "r²SCAN", "program": "dft", "known_error": "On alloys and other crystals with few anions or none in our tests, it missed measured formation enthalpies by 0.05 eV per atom and volumes by 1.5% on average. Its competing phases and elements may have used any of our builds. Put on one zero, their energies agreed within 0.13 meV per atom in nine of ten, but about one magnetic run in fifty ended in another state."}, "notes": ["A learned potential took the relaxation's first steps, and DFT finished it. No distortion of lower symmetry was looked for, except any that an order of spins or orbitals brings, so the crystal may be unstable against one.", "The hull is built from a list of measured and predicted phases of these elements, in the same method. Most of those were relaxed by a learned potential and then loosely by DFT, which in a few left the potential's cell as it was.", "In our tests the cohesive energies of 22 transition metals missed by 0.4 eV per atom on average, and a compound carries its elements' errors in proportion.", "The states at the Fermi level are averaged over about 0.1 eV.", "A label such as Zn1 counts that element's sites, in the structure's order.", "The formation energy is relative to ω-Zr (lower in r²SCAN than its usual form), ferromagnetic fcc Ni and hcp Zn.", "Our list of phases has no other structure of this formula, so none was compared."], "structure": {"origin_choice": 2, "cell": {"a": 13.714}, "sites": [["Zr", "8a", 0.125, 0.125, 0.125], ["Ni", "16d", 0.5, 0.5, 0.5], ["Zn", "16c", 0, 0, 0], ["Zn", "48f", 0.4881, 0.125, 0.125], ["Zn", "96g", 0.0601, 0.0601, 0.3235]], "relaxed_in": "r²SCAN", "before_relaxation": {"source": "a calculated one from the Materials Project", "space_group": "Fd-3m", "origin_choice": 2, "cell": {"a": 13.949}, "sites": [["Zr", "8a", 0.125, 0.125, 0.125], ["Ni", "16d", 0.5, 0.5, 0.5], ["Zn", "16c", 0, 0, 0], ["Zn", "48f", 0.4873, 0.125, 0.125], ["Zn", "96g", 0.0599, 0.0599, 0.3231]]}}, "values": {"formation_energy_eV_per_atom": -0.199, "energy_above_hull_meV_per_atom": 0, "cohesive_energy_eV_per_atom": 2.13, "band_gap_eV": 0.0, "states_at_fermi_level_per_eV_per_atom": 0.29, "unenhanced_sommerfeld_coefficient_mJ_per_K2_per_mol_of_atoms": 0.67, "density_g_per_cm3": 7.81, "volume_Å3_per_atom": 14.02, "magnetic_order": "none", "dimensions_of_bonding": 3, "is_polar": false, "nearest_neighbours_Å": {"Ni–Zn": 2.43, "Zn–Zn": 2.52, "Zr–Zn": 2.97}, "neighbours": {"Zr": "16 Zn (4 at 2.97 and 12 at 3.00 Å)", "Ni": "12 Zn (6 at 2.43 and 6 at 2.69 Å) [icosahedron]", "Zn1": "12 Zn at 2.91 Å and 2 Zr at 2.97 Å", "Zn2": "2 Ni at 2.43 Å and 10 Zn (2 at 2.59, 4 at 2.65 and 4 at 2.72 Å)", "Zn3": "10 Zn at 2.52 to 2.91 Å, 1 Ni at 2.69 Å and 1 Zr at 3.00 Å"}, "lowest_mixture_of_other_formulas": [{"formula": "Ni2Zn11", "space_group": "I-43m", "share_of_atoms": 0.565, "formation_energy_eV_per_atom": -0.168, "structure_is_from": "the Materials Project"}, {"formula": "Zr5Zn39", "space_group": "C2/m", "share_of_atoms": 0.273, "formation_energy_eV_per_atom": -0.203, "structure_is_from": "the Materials Project"}, {"formula": "ZrZn12", "space_group": "I4/mmm", "share_of_atoms": 0.162, "formation_energy_eV_per_atom": -0.151, "structure_is_from": "Alexandria"}], "energy_above_that_mixture_meV_per_atom": -24}, "notes_on_the_results": {"notes": ["The relaxed crystal is itself among the listed phases, one from the Materials Project, and the Materials Project or the COD lists a sample in its space group.", "No lower state came from starting with parallel or opposed spins."]}, "run_times": {"relaxation_and_ground_state": ["The learned potential PET-OMat, first guess at the structure, which DFT may not use (46 atoms): 10 s on 4 vCPUs (AMD EPYC).", "r²SCAN single point (46 atoms, 16 k-points, spin-polarised): 34 s on 4 vCPUs (AMD EPYC).", "r²SCAN single point, 7 runs: from 10 s (46 atoms, 4×4×4 k-mesh, light settings) to 49 s (92 atoms, 32 k-points, spin-polarised, light settings) on 16 vCPUs (AMD EPYC), summing to 2.6 min.", "r²SCAN relaxation (46 atoms, 4×4×4 k-mesh, 4 steps): 20 s on 16 vCPUs (AMD EPYC).", "r²SCAN single point with band energies (46 atoms, 4×4×4 k-mesh, bands at 32 k-points): 29 s on 16 vCPUs (AMD EPYC).", "Together these used 57 vCPU-minutes."]}}